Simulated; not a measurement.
{"formula": "Zn3Al2SeS5", "space_group": "R3", "property": "relaxed structure and formation energy", "method": {"name": "r²SCAN", "program": "dft", "known_error": "On compounds other than oxides and halides in our tests, it missed measured formation enthalpies by 0.06 eV per atom and volumes by 1.6% on average. Its competing phases and elements may have used any of our builds. Put on one zero, their energies agreed within 0.13 meV per atom in nine of ten, but about one magnetic run in fifty ended in another state."}, "notes": ["A learned potential took the relaxation's first steps, and DFT finished it. No distortion of lower symmetry was looked for, except any that an order of spins or orbitals brings, so the crystal may be unstable against one.", "The hull is built from a list of measured and predicted phases of these elements, in the same method. Most of those were relaxed by a learned potential and then loosely by DFT, which in a few left the potential's cell as it was.", "A label such as Al1 counts that element's sites, in the structure's order.", "The formation energy is relative to hcp Zn, fcc Al, trigonal Se and orthorhombic S₈.", "Our list of phases has no other structure of this formula, so none was compared.", "The gap in r²SCAN is typically 20 to 30% too narrow, by our tests."], "structure": {"cell": {"a": 6.637, "c": 18.379}, "sites": [["Zn", "9b", 0.0062, 0.3238, 0], ["Al", "3a", 0, 0, 0.165], ["Al", "3a", 0, 0, 0.5028], ["Se", "3a", 0, 0, 0.9435], ["S", "3a", 0, 0, 0.2894], ["S", "3a", 0, 0, 0.6277], ["S", "9b", 0.0244, 0.336, 0.1271]], "relaxed_in": "r²SCAN", "before_relaxation": {"source": "a calculated one, made by putting other elements into a structure from the Materials Project or the Crystallography Open Database and relaxing it with the learned potential PET-OMat", "space_group": "R3", "cell": {"a": 6.702, "c": 18.505}, "sites": [["Zn", "9b", 0.0069, 0.3219, 0], ["Al", "3a", 0, 0, 0.1654], ["Al", "3a", 0, 0, 0.5032], ["Se", "3a", 0, 0, 0.9417], ["S", "3a", 0, 0, 0.2895], ["S", "3a", 0, 0, 0.6279], ["S", "9b", 0.0258, 0.3359, 0.1277]]}}, "values": {"formation_energy_eV_per_atom": -1.071, "energy_above_hull_meV_per_atom": 28, "cohesive_energy_eV_per_atom": 3.7, "band_gap_eV": 2.9, "gap_is_direct": false, "least_direct_gap_eV": 2.94, "density_g_per_cm3": 3.48, "volume_Å3_per_atom": 21.25, "magnetic_order": "none", "dimensions_of_bonding": 3, "is_polar": true, "nearest_neighbours_Å": {"Al–S": 2.26, "Zn–S": 2.34, "Zn–Se": 2.37}, "neighbours": {"Zn": "3 S (1 at 2.34, 1 at 2.37 and 1 at 2.40 Å) and 1 Se at 2.37 Å [ZnS₃Se tetrahedron, angles 107 to 117°]", "Al1 and Al2": "4 S at 2.26 to 2.30 Å [AlS₄ tetrahedron]", "Se": "3 Zn at 2.37 Å", "S1 and S2": "1 Al at 2.29 to 2.30 Å and 3 Zn at 2.37 to 2.40 Å", "S3": "2 Al at 2.26 Å and 1 Zn at 2.34 Å"}, "shortest_distances_of_other_pairs_Å": {"Zn–Zn": 3.69, "Zn–Al": 3.71, "Al–Al": 3.83}, "lowest_mixture_of_other_formulas": [{"formula": "ZnAl2S4", "space_group": "Fd-3m", "share_of_atoms": 0.636, "formation_energy_eV_per_atom": -1.204, "structure_is_from": "the Materials Project"}, {"formula": "ZnS", "space_group": "F-43m", "share_of_atoms": 0.182, "formation_energy_eV_per_atom": -0.982, "structure_is_from": "the Materials Project"}, {"formula": "ZnSe", "space_group": "F-43m", "share_of_atoms": 0.182, "formation_energy_eV_per_atom": -0.851, "structure_is_from": "the Materials Project"}], "energy_above_that_mixture_meV_per_atom": 28}, "notes_on_the_results": {"notes": ["Through its 1 Se and 3 S, Zn shares corners with 6 Zn (Zn–Se/S–Zn 102 to 111°) and 4 Al. Through its 4 S, each Al shares corners with 6 Zn and 3 Al (Al–S–Al 116°).", "No moments survive from a start with parallel spins.", "The band gap is indirect, from a point near k = (0.21, −0.09, 0.02) to Γ. At their nearest, the two edges' k-points lie 0.20 Å⁻¹ apart. The least direct gap lies at Γ. Here k is in the reciprocal axes of the conventional cell."]}, "run_times": {"relaxation_and_ground_state": ["The learned potential PET-MAD, first guess at the structure, which DFT may not use (11 atoms): 18 s on 4 vCPUs (AMD EPYC).", "r²SCAN single point, 2 runs (11 atoms): 11 s (196 k-points) and 12 s (50 k-points, spin-polarised) on 4 vCPUs.", "r²SCAN relaxation (11 atoms, 50 k-points, 5 steps): 11 s on 4 vCPUs (Intel Xeon 6975P-C).", "r²SCAN single point with band energies, 3 runs (11 atoms, 50 k-points): from 17 s (bands at 64 k-points) to 18 s (bands at 15 k-points) on 4 vCPUs, summing to 52 s.", "Together these used 6.9 vCPU-minutes."]}}